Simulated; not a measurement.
{"formula": "Mn2V3O8", "space_group": "C2/m", "property": "Bader charges", "method": {"name": "r²SCAN+U (U = 1.7 eV on Mn and 1 eV on V), with Bader's analysis of the density", "program": "our DFT code", "known_error": "In our tests on over 100 crystals, our DFT code's and VASP's mean charges of an element differed by 0.01 e in the median, and by about 0.3 e at most, in perchlorates, where our DFT code's match a calculation with all the electrons."}, "notes": ["Sites are numbered by element in the order of the structure's list, and are given only where an element's atoms differ by 0.05 e or more.", "A Bader charge is not an oxidation state: in a salt it's usually smaller, and in an alloy it also counts how the atoms share the space.", "Our own script averages the atoms' charges, and gives any maximum of the density on a bond between two like atoms of a non-metal or metalloid to those atoms.", "The remaining notes are on the crystal's structure and ground state.", "In our tests on oxides, the gap in r²SCAN with a U missed measured ones by 0.5 eV on average, and was about as often too wide as too narrow.", "r²SCAN+U can choose the wrong magnetic order, or give one to a crystal that really has none."], "structure": {"cell": {"a": 10.594, "b": 5.975, "c": 4.832, "beta": 111.08}, "sites": [["Mn", "4i", 0.2763, 0, 0.8408], ["V", "2a", 0, 0, 0], ["V", "4h", 0, 0.2732, 0.5], ["O", "4i", 0.1025, 0, 0.3977], ["O", "4i", 0.3945, 0, 0.5764], ["O", "8j", 0.1128, 0.2244, 0.8907]], "relaxed_in": "r²SCAN+U (U = 1.7 eV on Mn and 1 eV on V)", "starting_structure": "a calculated one from the Alexandria database"}, "values": {"mean_charges_e": {"Mn": 1.6, "V": 2.18, "O": -1.22}, "charges_of_unlike_sites_e": {"O1": -1.22, "O2": -1.17, "O3": -1.24}, "mean_basin_volumes_Å3": {"Mn": 10.8, "V": 6.9, "O": 12.6}}, "ground_state": {"method": "r²SCAN+U", "program": "our DFT code", "energy_above_hull_meV_per_atom": 27, "magnetic_order": "antiferromagnetic"}, "run_times": {"this_property": ["Our DFT code, r²SCAN+U single point with Bader charges (26 atoms, 144 k-points, spin-polarised): 85 s on 16 vCPUs (AMD EPYC)."]}}